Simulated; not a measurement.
{"formula": "ScTiIn2", "space_group": "P4/mmm", "property": "optical response and colour of a metal", "method": {"name": "r²SCAN", "program": "dft", "known_error": "In our tests on 21 metals, its reflectance near 633 nm missed the measured one by 4 percentage points in the median, but by 19 to 28 in copper, TiN and AuAl₂, and in an earlier test by 38 in VN."}, "notes": ["The spectrum is that of independent particles, without local fields or spin–orbit coupling. The free electrons' damping isn't calculated, but taken as 0.1 eV. The transitions between bands are smeared by 0.1 eV, and their lifetimes, which would smooth peaks and dips, are left out.", "A reflectance is a flat surface's at normal incidence, and the colour is that of its mirror reflection in daylight. They and ε are means over polarisations. The film is free-standing and has that mean ε, and the sunlight is AM1.5G. The sphere is far smaller than the wavelength, and a value for a range is a mean over photon energy.", "These are the figures of the magnetic order that is given, and can change much with that order. The plasma energy and colour can be far off if the moments are false.", "The lowest plasmon is taken as the first energy at which ε₁ rises through zero with an ε₂ under 2, or under 5 if that zero is sharp. The strongest peak of energy loss can lie far higher. Over 8 eV ε₁ often grazes zero, so the plasmon can be many eV wide, and another zero could have counted. Its energy hasn't been tested against measurement.", "The remaining notes are on the crystal's structure and ground state.", "r²SCAN can give a metal moments that are too large, or that the real one lacks, and can choose the wrong order."], "values": {"unscreened_plasma_energy_of_free_electrons_eV": 3.67, "least_unscreened_plasma_energy_over_polarisations_eV": 1.81, "polarisation_of_plasmon_and_onset": "across c", "lowest_plasmon_eV": 13.13, "interband_onset_eV": null, "reflectance_percent": {"450 nm": 47, "550 nm": 47, "633 nm": 46, "650 nm": 47}, "permittivity_at_633_nm": {"ε1": 3.8, "ε2": 16}, "interband_ε2": {"0.5 eV": 24, "0.75 eV": 22, "1 eV": 21, "1.25 eV": 21, "1.5 eV": 24, "2 eV": 15, "3 eV": 15, "5 eV": 13}, "colour_CIELAB": {"L*": 74, "a*": -2, "b*": -1, "C*": 2}, "sunlight_absorbed_by_an_opaque_piece_percent": 48, "daylight_through_a_10_nm_film_percent": 26, "width_of_hyperbolic_range_eV": 0.0, "absorption_of_a_small_sphere_in_water_um2_per_um3": {"400 to 700 nm": 14, "700 to 1350 nm": 5.4}, "mean_interband_ε2_from_800_to_2500_nm": 22}, "structure": {"cell": {"a": 4.341, "c": 4.423}, "sites": [["Sc", "1a", 0, 0, 0], ["Ti", "1c", 0.5, 0.5, 0], ["In", "2e", 0, 0.5, 0.5]], "relaxed_in": "r²SCAN", "starting_structure": "a calculated one from the Alexandria database"}, "ground_state": {"method": "r²SCAN", "program": "dft", "energy_above_hull_meV_per_atom": 0, "magnetic_order": "antiferromagnetic"}, "notes_on_the_results": {"notes": ["The free electrons' plasma energy is 3.67 eV (4.3 across c and 1.8 along c). The plasmon is given for light polarised across c, where the crystal conducts best. That polarisation's ε₁ first rises through zero at 1.09 eV, but with an ε₂ of 21 that is too damped to count as a plasmon. The lowest zero that is sharp, or has little loss, is the plasmon at 13.13 eV.", "Up to 8 eV, the mean ε₂ of the transitions between bands has local peaks of 24 at 1.5 eV and 15 at 4.8 eV. For light polarised across c, the ε₂ of the transitions between bands is already over 1 at 0.3 eV, the lowest energy that is looked at, so no onset is given. A clear window, in which it stays under 1 just above the plasmon, is looked for only where the plasmon lies under 5 eV.", "At 633 nm, depending on the polarisation, it reflects 44% across c and 50% along c, a contrast of 6 points.", "The absorption of a small sphere of it in water has no strong, clear peak between 0.5 and 5 eV, but rises to 36 μm² per μm³ by 5 eV. The sphere's plasmon needs ε₁ near −3.5 and a small ε₂.", "From 3.48 eV to 4.32 eV, ε₁ is negative for one polarisation and positive for another, and that is the widest of several such stretches. But to count as hyperbolic it has to be larger in size than ε₂ in both, and no such range is 0.05 eV wide. Within that stretch it comes nearest at 4.12 eV, where ε is −1.1 + 12i across c and 1.2 + 7.9i along c."]}, "run_times": {"this_property": ["r²SCAN single point with independent-particle optics (8 atoms, 512 k-points, 118 bands, k·p interpolation between the k-points, spin-polarised): 3.5 min on 4 vCPUs (AMD EPYC)."]}}